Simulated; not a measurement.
{"formula": "MgSnAsP", "space_group": "I2_12_12_1", "property": "second-order optical susceptibility", "method": {"name": "r²SCAN perturbation theory to third order, for the electrons at low frequency with the ions held, on the structure from r²SCAN+rVV10", "program": "The DFT code, with our own scripts for the figures over directions", "known_error": "In our tests on CdTe, ZnGeP₂, GaAs and ZnO, whose gaps in r²SCAN are under 1.5 eV, the largest entries were 1.2, 1.2, 1.35 and 3.2 times those measured with infrared light (ZnO's by Zu et al., arXiv:2304.14532), and a smaller entry was far rougher."}, "notes": ["The response has local fields but no excitons, and keeps r²SCAN's own gap, which is about 1.4 eV on its k-mesh, though a mesh can miss the band edges.", "d is half of χ⁽²⁾, in Voigt's notation with x, y and z along a, b and c. Symmetry, and Kleinman's at low frequency, gives the entries that aren't listed, and all change sign in the inverted crystal.", "A powder's d is Kurtz and Perry's root mean square over orientations, which ignores phase matching. The largest d is a size, without its sign.", "A direction in square brackets is a lattice vector's.", "The values leave out spin–orbit coupling.", "The remaining notes are on the crystal's structure and ground state.", "The gap in r²SCAN+rVV10 is typically 20 to 30% too narrow, by our tests."], "values": {"powder_d_pm_per_V": 63.1, "largest_d_with_pump_and_harmonic_polarised_alike_pm_per_V": 86.2, "light_polarised_for_that_d": "along [221]", "d_pm_per_V": {"d14": 74.7}, "refractive_indices_for_light_polarised": {"along a": 2.941, "along b": 2.935, "along c": 3.041}, "miller_ratio_pm_per_V": 0.131}, "structure": {"cell": {"a": 5.934, "b": 6.011, "c": 11.674}, "sites": [["Mg", "4c", 0, 0.25, 0.1169], ["Sn", "4c", 0, 0.25, 0.6235], ["As", "4a", 0.7562, 0, 0.25], ["P", "4b", 0.25, 0.9916, 0]], "relaxed_in": "r²SCAN+rVV10", "starting_structure": "a calculated one from the Open Quantum Materials Database"}, "ground_state": {"method": "r²SCAN+rVV10", "program": "dft", "energy_above_hull_meV_per_atom": 3, "magnetic_order": "none"}, "notes_on_the_results": {"notes": ["Miller's ratio is the powder's d over the cube of the mean linear susceptibility. The run bounds its own numerical error at 0.21 pm/V in an entry of d."]}, "run_times": {"this_property": ["r²SCAN DFPT Raman tensors and χ⁽²⁾ with their ground state (8 atoms, 4×4×4 k-mesh, 8×8×8 k-mesh for the density and further k-points of its own for the field's response): 5.1 min on 16 vCPUs (AMD EPYC)."]}}